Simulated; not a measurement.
{"formula": "C24H26N4O14", "space_group": "P-1", "property": "refractive index and optical absorption", "method": {"name": "r²SCAN+rVV10 by independent particles, moved to HSE06's gap, without excitons, local fields, phonons or spin–orbit coupling", "program": "dft", "known_error": "In our tests on three crystals of molecules or rare-gas atoms the refractive index was 6 to 9% too high, partly because their relaxed cells are denser than the measured ones."}, "notes": ["Local fields, which are strong in a molecule or a molecular ion, would lower the index most along its bonds, and can halve the birefringence, though they hardly changed a carbonate's.", "The onsets rest on HSE06's gap, which is too narrow in such crystals, and leave out excitons, which lower a real edge and so take back much of that error, or reverse it. In our two tests, that gap lay 0.3 and 0.4 eV above the measured edge of absorption.", "Coordinates of k are in the reciprocal axes of the conventional cell.", "The remaining notes are on the crystal's structure and ground state.", "In a crystal of molecules, the gap in r²SCAN+rVV10 was typically 35 to 45% narrower than by G₀W₀ in our tests."], "structure": {"cell": {"a": 7.717, "b": 8.16, "c": 10.713, "alpha": 92.61, "beta": 70.8, "gamma": 83.03}, "sites": [["C", "2i", 0.0602, 0.174, 0.1153], ["C", "2i", 0.04, 0.1207, 0.7921], ["C", "2i", 0.0651, 0.1435, 0.4618], ["C", "2i", 0.1261, 0.8643, 0.4916], ["C", "2i", 0.145, 0.9026, 0.1716], ["C", "2i", 0.125, 0.8506, 0.8499], ["C", "2i", 0.1403, 0.2993, 0.4195], ["C", "2i", 0.1944, 0.0526, 0.1276], ["C", "2i", 0.1794, -0.0013, 0.7988], ["C", "2i", 0.2672, 0.7158, 0.4763], ["C", "2i", 0.2618, 0.7213, 0.8742], ["C", "2i", 0.3813, 0.0213, 0.7518], ["H", "2i", 0.0752, 0.358, 0.3534], ["H", "2i", 0.0978, 0.2907, 0.0786], ["H", "2i", 0.2354, 0.6503, 0.5661], ["H", "2i", 0.247, 0.8043, 0.1798], ["H", "2i", 0.2897, 0.276, 0.369], ["H", "2i", 0.1106, 0.3886, 0.5058], ["H", "2i", 0.2828, 0.5111, 0.9491], ["H", "2i", 0.3371, 0.0732, 0.1031], ["H", "2i", 0.2679, 0.6282, 0.3955], ["H", "2i", 0.4049, 0.7508, 0.4539], ["H", "2i", 0.4197, 0.2645, 0.9205], ["H", "2i", 0.3938, 0.0224, 0.4029], ["H", "2i", 0.4544, 0.3557, 0.0421], ["O", "2i", 0.043, 0.6096, 0.2464], ["O", "2i", 0.1857, 0.5978, 0.9331], ["O", "2i", 0.2494, 0.297, 0.6954], ["O", "2i", 0.4176, 0.3728, 0.9643], ["O", "2i", 0.4267, 0.7346, 0.8457], ["O", "2i", 0.453, 0.0893, 0.8221], ["O", "2i", 0.4657, 0.9591, 0.6302], ["N", "2i", 0.0855, 0.2807, 0.744], ["N", "2i", 0.1852, 0.008, 0.4555]], "relaxed_in": "r²SCAN+rVV10", "starting_structure": "a measured one from the Crystallography Open Database"}, "values": {"refractive_index_at_long_wavelengths": 1.74, "electronic_permittivity": 3.04, "refractive_index_at_589_nm": 1.79, "refractive_index_at_589_nm_by_polarisation": {"at 20° from c": 1.54, "at 26° from a": 1.89, "at 30° from b": 1.93}, "birefringence_at_long_wavelengths": 0.333, "birefringence_at_589_nm": 0.388, "abbe_number": 18, "onset_of_direct_absorption_at_1_per_μm_eV": 3.65, "onset_above_band_gap_eV": 0.01, "onset_of_direct_absorption_at_10_per_μm_eV": 4.33, "direct_absorption_at_589_nm_per_μm": 0, "efficiency_of_an_ideal_solar_cell_0.5_μm_thick_by_direct_absorption_percent": 0.7}, "ground_state": {"method": "r²SCAN+rVV10", "program": "dft", "energy_above_hull_meV_per_atom": 277, "magnetic_order": "none"}, "notes_on_the_results": {"notes": ["Every transition is moved up by 0.82 eV, which makes the least direct gap 3.65 eV, as in HSE06. That is also its band gap, to within 0.02 eV.", "The transition across r²SCAN+rVV10's least direct gap, at the zone-boundary point k = (0.5, 0, 0.5), is weak: its Kane energy 2|p|²/m is 0.07 eV, as a mean over polarisations. The first transition at that point whose mean Kane energy is 1 eV or more lies 1.07 eV higher.", "Some polarisation reaches 1 per μm at 3.65 eV, and each has done so by 3.86 eV. But they don't all reach it at once until 4.56 eV.", "Up to 11 eV, the mean ε₂, smoothed by 0.1 eV, has 7 peaks, of which the lowest in energy and the most prominent are 3.7 at 4.7 eV, 5.2 at 5.6 eV, 2.5 at 7.8 eV and 1.2 at 8.9 eV.", "The remaining notes are on the crystal's structure and ground state.", "Its volume ends 9% smaller than in the measured structure from which it began. The calculation leaves out thermal and zero-point expansion."]}, "run_times": {"this_property": ["HSE06 single point with band energies (68 atoms, 18 k-points, bands at 6 k-points): 55 s on 32 vCPUs (Intel Xeon).", "r²SCAN+rVV10 single point with independent-particle optics (68 atoms, 32 k-points, 16-point k-mesh for the optics, 270 bands, k·p interpolation between the k-points): 51 s on 16 vCPUs (Intel Xeon).", "r²SCAN+rVV10 single point with independent-particle optics (68 atoms, 32 k-points, 1 k-point for the optics, 93 empty bands): 47 s on 16 vCPUs (Intel Xeon).", "Together these used 55 vCPU-minutes."]}}